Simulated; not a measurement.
{"formula": "Na5OI2Br", "space_group": "Immm", "property": "relaxed structure and formation energy", "method": {"name": "r²SCAN+rVV10", "program": "dft"}, "notes": ["A learned potential took the relaxation's first steps, and DFT finished it. No distortion of lower symmetry was looked for, except any that an order of spins or orbitals brings, so the crystal may be unstable against one.", "The values with spin–orbit coupling rest on a further run, with no atom moved. All the others leave it out.", "The hull is built from a list of measured and predicted phases of these elements, in the same method. Most of those were relaxed by a learned potential and then loosely by DFT, which in a few left the potential's cell as it was.", "A label such as Na1 counts that element's sites, in the structure's order.", "The formation energy is relative to bcc Na, O₂ molecules, solid I₂ and solid Br₂.", "Our list of phases has no other structure of this formula, so none was compared.", "The gap in r²SCAN+rVV10 is typically 20 to 30% too narrow, by our tests."], "structure": {"cell": {"a": 4.498, "b": 6.951, "c": 14.606}, "sites": [["Na", "2a", 0, 0, 0], ["Na", "8l", 0, 0.2698, 0.39], ["O", "2b", 0, 0.5, 0.5], ["I", "4i", 0, 0, 0.2194], ["Br", "2d", 0.5, 0, 0.5]], "relaxed_in": "r²SCAN+rVV10", "before_relaxation": {"source": "a calculated one from the Alexandria database", "space_group": "Immm", "cell": {"a": 4.596, "b": 7.126, "c": 14.878}, "sites": [["Na", "2a", 0, 0, 0], ["Na", "8l", 0, 0.2725, 0.3895], ["O", "2b", 0, 0.5, 0.5], ["I", "4i", 0, 0, 0.2202], ["Br", "2d", 0.5, 0, 0.5]]}}, "values": {"formation_energy_eV_per_atom": -1.487, "energy_above_hull_meV_per_atom": 51, "cohesive_energy_eV_per_atom": 2.92, "band_gap_eV": 2.78, "gap_is_direct": true, "least_direct_gap_eV": 2.78, "density_g_per_cm3": 3.38, "volume_Å3_per_atom": 25.37, "magnetic_order": "none", "formation_energy_with_spin_orbit_eV_per_atom": -1.48, "band_gap_with_spin_orbit_eV": 2.75, "least_direct_gap_with_spin_orbit_eV": 2.75, "dimensions_of_bonding": 3, "is_polar": false, "nearest_neighbours_Å": {"Na–O": 2.25, "Na–I": 3.12, "Na–Br": 3.34}, "neighbours": {"Na1": "2 O at 2.25 Å (180° apart), 8 Na at 3.19 Å, 2 I at 3.20 Å and 2 Br at 3.48 Å [NaO₂I₂Br₂ octahedron, uneven bonds]", "Na2": "1 O at 2.27 Å, 3 I (1 at 3.12 and 2 at 3.19 Å), 4 Na (2 at 3.19, 1 at 3.20 and 1 at 3.21 Å) and 2 Br at 3.34 Å [NaOI₃Br₂ octahedron, uneven bonds, angles 84 to 93°]", "O": "6 Na (2 at 2.25 and 4 at 2.27 Å)", "I": "7 Na (2 at 3.12, 4 at 3.19 and 1 at 3.20 Å)", "Br": "10 Na (8 at 3.34 and 2 at 3.48 Å)"}, "lowest_mixture_of_other_formulas": [{"formula": "Na4OI2", "space_group": "I4/mmm", "share_of_atoms": 0.778, "formation_energy_eV_per_atom": -1.464, "structure_is_from": "the Materials Project"}, {"formula": "NaBr", "space_group": "Fm-3m", "share_of_atoms": 0.222, "formation_energy_eV_per_atom": -1.8, "structure_is_from": "the Materials Project"}], "energy_above_that_mixture_meV_per_atom": 51}, "notes_on_the_results": {"notes": ["Through its 2 O, 2 I and 2 Br, Na1 shares faces with 8 Na, and corners with 16 Na (Na–O/I/Br–Na 124 to 180°). Through its 1 O, 3 I and 2 Br, Na2 shares faces with 5 Na, edges with 5 Na, and corners with 16 Na (Na–O/I/Br–Na 112 to 180°).", "No moments survive from a start with parallel spins.", "The band gap is direct, at Γ."], "on_the_method": {"known_error": "On compounds with a large volume per atom in our tests, it missed measured formation enthalpies by 0.06 eV per atom and volumes by 1.7% on average. Its competing phases and elements may have used any of our builds. Put on one zero, their energies agreed within 0.13 meV per atom in nine of ten, but about one magnetic run in fifty ended in another state."}}, "run_times": {"relaxation_and_ground_state": ["The learned potential PET-MAD, first guess at the structure, which DFT may not use (9 atoms): 10 s on 4 vCPUs (AMD EPYC).", "r²SCAN+rVV10 single point, 2 runs (9 atoms): 5 s (24 k-points) and 7 s (48 k-points, spin-polarised) on 4 vCPUs (AMD EPYC).", "r²SCAN+rVV10 relaxation (9 atoms, 48 k-points, 6 steps): 16 s on 4 vCPUs (Intel Xeon).", "r²SCAN+rVV10 relaxation (9 atoms, 200 k-points, 2 steps): 17 s on 16 vCPUs (Intel Xeon).", "r²SCAN+rVV10 single point with band energies (9 atoms, 48 k-points, bands at 78 k-points): 7 s on 16 vCPUs (AMD EPYC).", "r²SCAN+rVV10 single point with band energies (9 atoms, 48 k-points, bands at 4 k-points): 5 s on 4 vCPUs (AMD EPYC).", "r²SCAN+rVV10+SOC single point with band energies (9 atoms, 24 k-points, bands at 10 k-points): 9 s on 16 vCPUs (AMD EPYC).", "Together these used 12 vCPU-minutes."]}}